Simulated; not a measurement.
{"formula": "C6H24F6N2O2Sn", "space_group": "C2/m", "property": "electric field gradients and quadrupole couplings", "method": {"name": "r²SCAN+rVV10", "program": "dft", "known_error": "In our tests on 74 crystals, 83 quadrupole couplings of various elements lay typically 10% from the measured ones, and within 25% four times in five, though small ones can be far off."}, "notes": ["The gradients are for atoms at rest. Vzz is the tensor's principal value of largest size. A coupling is the size of eQVzz/h, for the isotope's tabulated quadrupole moment Q (Stone, IAEA, INDC(NDS)-0833, 2021). A site's number counts its element's sites in the structure's order.", "Spin–orbit coupling is left out, which can move the gradients at and beside Sn. In our tests it moved some heavy elements' by next to nothing, and Bi's in Bi₂Se₃ by over half.", "Our tests had no ²H, and no ¹⁴N in a molecule. Where water or a CH₃, NH₃ or NH₄ group turns, a measured coupling is an average, and can be far smaller.", "The remaining notes are on the crystal's structure and ground state.", "In a crystal of molecules, the gap in r²SCAN+rVV10 was typically 35 to 45% narrower than by G₀W₀ in our tests."], "caution": "Some of these results are doubtful; see the notes after them.", "values": {"sites": {"N": {"Vzz_1e21_V_per_m2": -3.23, "asymmetry": 0.07, "Vzz_axis": "towards a neighbouring H", "isotope": "14N", "quadrupole_coupling_size_MHz": 1.6, "highest_NQR_line_MHz": 1.22}, "H1": {"Vzz_1e21_V_per_m2": 2.71, "asymmetry": 0.08, "isotope": "2H", "quadrupole_coupling_size_MHz": 0.188, "highest_NQR_line_MHz": 0.144}, "H2": {"Vzz_1e21_V_per_m2": 1.97, "asymmetry": 0.03, "isotope": "2H", "quadrupole_coupling_size_MHz": 0.136, "highest_NQR_line_MHz": 0.103}, "H3": {"Vzz_1e21_V_per_m2": 3.62, "asymmetry": 0.13, "isotope": "2H", "quadrupole_coupling_size_MHz": 0.25, "highest_NQR_line_MHz": 0.196}, "H4": {"Vzz_1e21_V_per_m2": 2.68, "asymmetry": 0.08, "isotope": "2H", "quadrupole_coupling_size_MHz": 0.185, "highest_NQR_line_MHz": 0.143}, "H5": {"Vzz_1e21_V_per_m2": 2.73, "asymmetry": 0.08, "isotope": "2H", "quadrupole_coupling_size_MHz": 0.189, "highest_NQR_line_MHz": 0.145}, "H6": {"Vzz_1e21_V_per_m2": 2.66, "asymmetry": 0.09, "isotope": "2H", "quadrupole_coupling_size_MHz": 0.184, "highest_NQR_line_MHz": 0.142}, "H7": {"Vzz_1e21_V_per_m2": 2.65, "asymmetry": 0.08, "isotope": "2H", "quadrupole_coupling_size_MHz": 0.183, "highest_NQR_line_MHz": 0.141}, "Sn": {"Vzz_1e21_V_per_m2": -3.12, "asymmetry": 0.05}, "C1": {"Vzz_1e21_V_per_m2": 3.86, "asymmetry": 0.01}, "C2": {"Vzz_1e21_V_per_m2": 4.0, "asymmetry": 0.04}, "O": {"Vzz_1e21_V_per_m2": -13.4, "asymmetry": 0.8, "isotope": "17O", "quadrupole_coupling_size_MHz": 8.27, "highest_NQR_line_MHz": 2.26}, "F1": {"Vzz_1e21_V_per_m2": 11.1, "asymmetry": 0.02}, "F2": {"Vzz_1e21_V_per_m2": 10.5, "asymmetry": 0.16}}}, "structure": {"cell": {"a": 14.561, "b": 7.235, "c": 7.757, "beta": 119.1}, "sites": [["N", "4i", 0.2357, 0, 0.7201], ["H", "4i", 0.2094, 0, 0.9643], ["H", "4i", 0.3024, 0, 0.7011], ["H", "8j", 0.0398, 0.3923, 0.2421], ["H", "8j", 0.1072, 0.1751, 0.6526], ["H", "8j", 0.1471, 0.1611, 0.4683], ["H", "8j", 0.1762, 0.377, 0.0013], ["H", "8j", 0.2243, 0.2897, 0.6892], ["Sn", "2a", 0, 0, 0], ["C", "4i", 0.2758, 0, 0.9364], ["C", "8j", 0.1739, 0.1696, 0.6255], ["O", "4i", 0.416, 0, 0.6957], ["F", "4i", 0.1483, 0, 0.2049], ["F", "8j", 0.0309, 0.1929, 0.8543]], "relaxed_in": "r²SCAN+rVV10", "starting_structure": "a calculated one from the Materials Project"}, "ground_state": {"method": "r²SCAN+rVV10", "program": "dft", "energy_above_hull_meV_per_atom": 72, "magnetic_order": "none"}, "notes_on_the_results": {"notes": ["By Löwdin's projections, N's p orbital along the axis of Vzz holds 1.38 electrons, and the two across it 1.22 each on average. These counts move charge from anions to cations, so they compare only between sites with like neighbours, and to about 0.03 electron. In our tests an imbalance of under 0.2 electron followed the gradient poorly.", "Where the asymmetry is near 1, Vzz's sign and axis say little."]}, "run_times": {"this_property": ["r²SCAN+rVV10 single point with electric field gradients (41 atoms, 120 k-points): 12 s on 16 vCPUs (AMD EPYC).", "r²SCAN+rVV10 single point (41 atoms, 120 k-points): 18 s on 16 vCPUs (AMD EPYC).", "Together these used 8.0 vCPU-minutes."]}}